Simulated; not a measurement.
{"formula": "Mn3B4", "space_group": "Immm", "property": "Bader charges", "method": {"name": "r²SCAN, with Bader's analysis of the density", "program": "our DFT code", "known_error": "In our tests on over 100 crystals, our DFT code's and VASP's mean charges of an element differed by 0.01 e in the median, and by about 0.3 e at most, in perchlorates, where our DFT code's match a calculation with all the electrons."}, "notes": ["Sites are numbered by element in the order of the structure's list, and are given only where an element's atoms differ by 0.05 e or more.", "A Bader charge is not an oxidation state: in a salt it's usually smaller, and in an alloy it also counts how the atoms share the space.", "Our own script averages the atoms' charges, and gives any maximum of the density on a bond between two like atoms of a non-metal or metalloid to those atoms.", "Electrons between the atoms, as in an electride, count as an atom's unless the density has a maximum there.", "The remaining notes are on the crystal's structure and ground state.", "r²SCAN can give a metal moments that are too large, or that the real one lacks, and can choose the wrong order."], "values": {"mean_charges_e": {"Mn": 0.81, "B": -0.61}, "charges_of_unlike_sites_e": {"Mn1": 0.99, "Mn2": 0.72}, "mean_basin_volumes_Å3": {"Mn": 8.7, "B": 7.7}}, "structure": {"cell": {"a": 2.943, "b": 3.002, "c": 12.874}, "sites": [["Mn", "2a", 0, 0, 0], ["Mn", "4j", 0.5, 0, 0.1873], ["B", "4i", 0, 0, 0.4334], ["B", "4j", 0.5, 0, 0.3585]], "relaxed_in": "r²SCAN", "starting_structure": "a measured one from the Crystallography Open Database"}, "ground_state": {"method": "r²SCAN", "program": "our DFT code", "energy_above_hull_meV_per_atom": 20, "magnetic_order": "ferromagnetic"}, "run_times": {"this_property": ["Our DFT code, r²SCAN single point with Bader charges (7 atoms, 1,600 k-points, spin-polarised): 11 s on 16 vCPUs (AMD EPYC)."]}}